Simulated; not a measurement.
{"formula": "CdSiAsP", "space_group": "I2_12_12_1", "property": "point defect", "of": {"defect": "P vacancy"}, "method": {"name": "HSE06 supercell at one k-point, with the atoms held where r²SCAN left them after a search in PBEsol, and corrected for its size", "program": "VASP 6.6.1, with our DFT code for the band gap and the permittivities, and pydefect 0.10.1 for the correction", "known_error": "Seven anion vacancies' levels were 0.5 eV from measured ones on average."}, "notes": ["Charges from +3 to −3 were calculated, in a supercell of 48 atoms whose images lie 10.7 Å apart. There, at one mean-value k-point, away from Γ, VASP relaxed 20 defect structures with PBEsol, and then, with r²SCAN, the best at each charge that the defect held. A relaxation stops, often at its first step in the second functional, once it is predicted to gain under 4 meV more in the first or 8 meV in the second, and that gain is counted. One that runs out of steps may have up to 50 meV left. The size correction (after Kumagai and Oba) uses a static permittivity of 12.6 to 13.2 by axis.", "VASP then ran HSE06 on six of the defect's structures and on the perfect cell, with the atoms held. Those are the states that were stable in r²SCAN or might become so, and the hybrid hasn't tested any other charge. The valence-band top is the perfect cell's highest level, moved by r²SCAN's step from its k-point to the true top, and the gap of 1.8 eV is HSE06's by our DFT code.", "Only the nearest neighbours are listed, so longer bonds may be left out.", "The remaining notes are on the crystal's structure and ground state.", "The gap in r²SCAN is typically 20 to 30% too narrow, by our tests."], "caution": "Some of these results are doubtful; see the notes after them.", "structure": {"cell": {"a": 5.766, "b": 5.846, "c": 10.705}, "sites": [["Cd", "4c", 0, 0.25, 0.1173], ["Si", "4c", 0, 0.25, 0.6208], ["As", "4a", 0.2884, 0, 0.25], ["P", "4b", 0.25, 0.5485, 0]], "relaxed_in": "r²SCAN", "starting_structure": "a calculated one, made by putting other elements into a structure from the Materials Project or the Crystallography Open Database and relaxing it with the learned potential PET-OMat"}, "values": {"host_band_gap_eV": 1.85, "stable_charges": [3, 1, 0, -1, -2], "further_charges_may_be_stable": true, "transition_levels": [{"charges": "+3/+1", "above_valence_band_eV": 0.21, "below_conduction_band_eV": 1.63}, {"charges": "+1/0", "above_valence_band_eV": 0.67, "below_conduction_band_eV": 1.18}, {"charges": "0/-1", "above_valence_band_eV": 0.79, "below_conduction_band_eV": 1.06}, {"charges": "-1/-2", "above_valence_band_eV": 1.63, "below_conduction_band_eV": 0.22}]}, "ground_state": {"method": "r²SCAN", "program": "our DFT code", "energy_above_hull_meV_per_atom": 6, "magnetic_order": "none"}, "notes_on_the_results": {"notes": ["As the Fermi level rises through the gap, the defect's charge goes from +3 to +1, then 0, then −1, then −2. (+3/+1) lies 0.21 eV above the valence-band top and 1.63 eV below the conduction-band bottom. It takes more than one electron at once, but there the charge +2 lies 0.02 eV higher, so near that a negative U isn't shown. (+1/0) lies 0.67 eV above the valence-band top and 1.18 eV below the conduction-band bottom. (0/−1) lies 0.79 eV above the valence-band top and 1.06 eV below the conduction-band bottom. (−1/−2) lies 1.63 eV above the valence-band top and 0.22 eV below the conduction-band bottom.", "Counting from the valence-band top, the study from r²SCAN's energies, in the same gap, has (+3/+1) at 0.16 eV; (+1/0) at 0.59 eV; (0/−1) at 0.80 eV; (−1/−2) at 1.58 eV.", "At a charge of +3, its 2 nearest Si (at first 2.27 Å away) move about 0.6 Å outwards, and its 2 nearest Cd (at first 2.59 Å away) move about 0.45 Å outwards. At a charge of +1, its 2 nearest Si (at first 2.27 Å away) move about 0.25 Å inwards, and its 2 nearest Cd (at first 2.59 Å away) move about 0.4 Å outwards. At a charge of 0, with one unpaired electron and 44% of the atoms' spin on two Si, its 2 nearest Si (at first 2.27 Å away) move about 0.05 Å inwards, and its 2 nearest Cd (at first 2.59 Å away) move about 0.45 Å inwards. At a charge of −1, its 2 nearest Si (at first 2.27 Å away) move about 0.1 Å inwards, and its 2 nearest Cd (at first 2.59 Å away) move about 0.6 Å inwards. At a charge of −2, with one unpaired electron and 40% of the atoms' spin on two Cd, one Cd atom nearby moves 1.8 Å towards the site, and then has 2 Si at 2.61 to 2.65 Å, 1 Cd at 2.86 Å and 2 As at 3.13 Å.", "That near the valence-band top, and at so high a charge, (+3/+1) may not lie in the gap at all, given the error of the correction for the cell's size. That near the conduction-band bottom, and at so high a charge, (−1/−2) may not lie in the gap at all, given the error of the correction for the cell's size.", "The charge 0 is stable by only 0.06 eV, which is within this method's error, so it may not be stable at all."]}, "run_times": {"this_property": ["Our DFT code, r²SCAN single point (8 atoms, 72 k-points): 8 s on 4 vCPUs (AMD EPYC).", "Our DFT code, HSE06 single point with band energies (8 atoms, 75 k-points, bands at 5 k-points): 75 s on 16 vCPUs (AMD EPYC).", "Our DFT code, r²SCAN single point with band energies (8 atoms, 5×5×5 k-mesh, bands at 4 k-points): 13 s on 4 vCPUs (AMD EPYC).", "Our DFT code, r²SCAN DFPT Γ-point phonons, permittivity and Born charges with their ground state (8 atoms, 128 k-points, further k-points of its own for the field's response): 43 s on 16 vCPUs (AMD EPYC).", "pydefect, finite-size charge corrections, 28 runs: 2 to 3 s each on 4 vCPUs, summing to 76 s.", "Its runs, timed or not, include those on the perfect crystal, and the semilocal search for the defect's structures."]}}